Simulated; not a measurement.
{"property": "charge levels of a point defect", "host": "β-Ga₂O₃", "formula": "Ga2O3", "space_group": "C2/m", "defect": "Cl on a site of O", "symbol": "Cl_O", "method": "The defects' values and the gaps are calculated by DFT, and not measured. The main ones are the hybrid HSE06's, with PBE0's and r²SCAN's beside them where those were obtained. The program is the DFT code, a plane-wave PAW code, at 420 eV, with one mean-value k-point in each supercell. In every functional the cell is held at r²SCAN's lattice, and the host's sites and the distances between them are r²SCAN's. At each charge r²SCAN relaxed many starts in the small cell (sites, bonds made or broken, spins and random moves), and the best of those in the main cell. HSE06 then relaxed the best few at the charges that might be stable, with further starts where a carrier might settle on one atom. PBE0, whose gap is wider, relaxed HSE06's lowest states again. Charged cells have Kumagai and Oba's correction (Phys. Rev. B 89, 195205), by our own code, with the static permittivity. Band edges are the perfect crystal's in the same functional, a hybrid's from a coarse mesh plus r²SCAN's change to a fine one, and they aren't shifted to the measured gap. As a check of the size, r²SCAN's lowest structures were relaxed again in the large cell. There is no spin–orbit coupling, dispersion term or vibrational energy. Each run's spin is collinear and fixed. Open shells with no net spin were tried only on dangling bonds in a covalent crystal, or where some moments had turned over by themselves. Holes on separate anions were mostly tried only with parallel spins, so their net spin is undecided.", "known_error": "Against 60 measured levels of pairs, most of them in Si and none a deep one in an oxide, this method's HSE06 missed by 0.09 eV on average and by at most 0.42, so close levels or spins may be in the wrong order, and 14 of the 60 came out metastable or at or beyond a band's edge. Against 18 measured binding energies HSE06 missed by 0.21 eV on average and by at most 0.74, nearly always binding too strongly. Other functionals' values weren't checked against measurements. Levels in wide-gap oxides and nitrides are probably less sure, since they move with the share of exact exchange. The large cell moved about 95% of r²SCAN's levels and bindings by 0.09 eV or less, though it tends to move a layered host's further. Searching 61 defects again, with three times the random moves, found a lower state in HSE06 for 5 of them, by 0.2 to 0.5 eV, and at 7 of 183 stable charges.", "definitions": "Each charge has the lowest sites, shape and spin that were found for it, so a level may join states on unlike sites. Levels are thermodynamic. Stable charges, structures and unlabelled values are HSE06's. A level at or just beyond an edge is of a localised state, and may lie inside the real gap, above all where HSE06's is too narrow. Another functional's values are for the same charges, from its own valence band, and may lie outside its own gap. They're left out where no such state was obtained in it, or its lowest isn't counted. A state isn't counted if a carrier has over 30% of its weight spread on the far half of the atoms, so shallow, hydrogen-like levels are missing, and such a donor or acceptor shows as charged across the gap. Nor is one in which the host breaks down at an extreme charge, by joining its anions with more holes than the parts bring or by further atoms leaving their sites, though most that have a milder charge's shape do count, as do most pairs with v_O at +2. Such states weren't searched in full. A state's energy is its cell's less the perfect cell's, with its electrons exchanged at the valence band's top and no reservoir for its atoms. Its nearest atoms are in Å from its middle. An atom's moment is the spin in its share of the cell, which can be a neighbour's dangling bond's. A small v is a vacancy.", "band_gap_eV": {"HSE06": 4.18, "PBE0": 4.9, "r2SCAN": 3.03}, "stable_charges_in_HSE06": [1], "charge_transition_levels": [], "states": [{"method": "HSE06", "charge": 1, "stable_for_fermi_levels_eV": [0.0, 4.18], "net_spin_μB": 0, "structure": "One Cl lies 0.36 Å from a 3-fold site of O, with 3 Ga at 2.28 to 2.39 Å and 5 O at 2.85 to 2.88 Å.", "energy_eV": {"HSE06": -515.76}, "of_which_Kumagai_Oba_correction_eV": 0.214, "nearest_atoms": ["Cl 0.00 0.00 0.00", "Ga -0.95 0.00 -2.07", "Ga -0.71 1.68 1.55", "Ga -0.70 -1.68 1.56"], "next_state_found": {"method": "HSE06", "higher_by_eV": {"HSE06": 0.5}, "net_spin_μB": 0, "structure": "One Cl lies 0.33 Å from a 4-fold site of O, with 4 Ga at 2.35 to 2.49 Å and 8 O at 2.83 to 2.94 Å. Of the host's other atoms, these have drawn together: O–Ga from 3.30 to 2.09 Å and Ga–Ga from 3.62 to 2.81 Å."}}], "search": {"charges_tried": [-1, 0, 1, 2, 3], "r2SCAN_relaxations_in_the_small_cell": 377, "r2SCAN_relaxations_in_the_main_cell": 11, "HSE06_relaxations": 6}, "host_crystal": {"lattice": "relaxed in r²SCAN", "primitive_cell_Å": ["0.0000 3.0389 0.0000", "-1.3883 0.0000 5.6397", "6.1273 -1.5195 0.0024"], "atoms_Å": ["Ga 0.7000 0.0000 1.6630", "Ga 4.0390 1.5195 3.9792", "Ga 3.9246 0.0000 1.0480", "Ga 0.8144 1.5195 4.5941", "O 1.1667 0.0000 3.4363", "O 3.5723 1.5195 2.2059", "O 2.0360 0.0000 0.3591", "O 2.7030 1.5195 5.2830", "O 5.0319 0.0000 4.2674", "O -0.2929 1.5195 1.3748"], "static_permittivity_in_r2SCAN_xx_yy_zz": [10.2, 10.4, 12.2], "supercells": {"small": {"atoms": 80, "nearest_image_Å": 9.5}, "main": {"atoms": 170, "nearest_image_Å": 12.6, "matrix": [[-2, -2, -1], [-4, 1, 0], [1, -1, -2]], "k_point": [0.23, -0.188, -0.083]}, "large": {"atoms": 340, "nearest_image_Å": 16.3}}}, "notes_on_the_results": {"notes_with_values_in_HSE06_unless_they_name_another_method": ["In HSE06 the host traps a hole by itself, 0.24 eV from the band's edge, so a further one that a defect holds no more than 0.05 eV deeper isn't counted."]}, "run_times": ["search of many r²SCAN relaxations, four at a time, in the small cell, 5 runs (80 atoms): 568 to 2,400 s each on 16 vCPUs (AMD EPYC).", "r²SCAN relaxation, in the main cell, 12 runs: 52 to 269 s each on 8 vCPUs (AMD EPYC).", "HSE06 band edges, in the primitive cell (10 atoms): 16 s on 32 vCPUs (AMD EPYC).", "r²SCAN band edges, in the primitive cell, 2 runs (10 atoms): 4 to 44 s each on 32 vCPUs (AMD EPYC).", "HSE06 relaxation, in the main cell, 7 runs: 7 to 19 s each on one H100.", "r²SCAN relaxation, in the large cell: 58 s on 32 vCPUs (AMD EPYC).", "r²SCAN relaxation, in the large cell: 6 s on one H100.", "PBE0 relaxation, in the main cell, 3 runs: 6 to 11 s each on one H100.", "PBE0 band edges, in the primitive cell (10 atoms): 13 s on 32 vCPUs (AMD EPYC)."]}